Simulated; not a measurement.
{"material": "amorphous SiO₂/largely crystalline HfO₂ with an oxide layer of 50% P and 50% Zr", "family": "dipole layers between amorphous silica and largely crystalline hafnia", "design": {"dopant": "Zr", "codopant": "P", "share": 50}, "added_cations_1e14_per_cm2": {"P": 3.63, "Zr": 3.63}, "method": "Learned potentials made this structure. NEP89 quenched the two films, and PET-MAD relaxed them, and then, with every mass set to 25 u, melted the middle of the stack at 5000 K, held it at 3200 K for 4.5 ps, cooled it to 1400 K in 9 ps and then to 100 K, and relaxed it. r²SCAN at 500 eV (PAW, Γ point, dipole correction) then relaxed it for up to 12 steps, towards 0.12 eV/Å. Atoms tagged 0 stayed where the potentials put them, and those tagged 2 moved as one body. The undoped stacks' and crystalline oxides' values were calculated beforehand in the DFT code, with the same PAW files. A threshold shift is the vacuum step of a blank, which is the same stack with a layer of HfO₂, less this stack's. In trials with P alone, no chain of bonds joined the silica to the hafnia in 3 of 16 cells. The shift of such a cell is that of two separate faces with the oxide between them, and not of a bonded gate stack.", "check_against_measurements": "This method missed its check: for six elements, differences between mean shifts were 0.32 V off, where 0.25 was allowed and predicting no change gives 0.44. That supports a large change's direction, and not its size. The other quantities are unchecked. No measured shift was compared for P. No measured shift was compared for Zr.", "limits": "There is no silicon channel, gate metal or fixed charge, and the layer was put at the interface by hand. The potentials have no explicit long-range electrostatics. PET-MAD's energies favour large dipoles more than r²SCAN's do, so it probably exaggerates differences between layers. The slab's free faces can set its gap. The melt's height is fixed by an assumed volume for each oxide, which the added thickness mostly repeats.", "note": "This is one small glass. Its step scatters from glass to glass by 0.6 to 1.2 V, depending on the layer, so only the mean of many is a prediction. A state's shares are as the DFT code divides it among the atoms, and another division would give other shares.", "zero_of_the_shifts": "The blank only adds HfO₂ to HfO₂, which should shift nothing, yet its vacuum step lies 0.26 ± 0.05 V from that of the stack with no layer, for an unknown cause. So the zero of these shifts is unsure by about that much, and those from the blank were mostly more negative than the measured ones.", "threshold_shift_of_all_cells_V": {"mean": -0.347, "standard_error": 0.082, "cells": 127, "mean_from_the_stack_with_no_layer": -0.082}, "r2SCAN": {"vacuum_step_hafnia_less_silica_eV": -0.831, "slab_gap_eV": 3.997, "highest_filled_state_shares": {"Si": 0.02, "O": 0.94, "Hf": 0.04, "Zr": 0.01, "P": 0.0}, "lowest_empty_state_shares": {"Si": 0.0, "O": 0.37, "Hf": 0.44, "Zr": 0.18, "P": 0.0}, "threshold_shift_V": -1.311, "largest_force_left_eV_per_angstrom": 0.103, "dopants": {"P": {"effective_coordination_number": 3.97, "oxygen_bond_angstrom": 1.537, "share_of_its_oxygens_on_Si": 0.12, "share_of_its_oxygens_on_Hf": 0.5}, "Zr": {"effective_coordination_number": 5.81, "oxygen_bond_angstrom": 2.109, "share_of_its_oxygens_on_Si": 0.26, "share_of_its_oxygens_on_Hf": 0.48}}, "Si_O_Si_bridges": 43, "oxygens_on_one_Si": 10, "O_O_bonds": 0}, "structure_from_the_learned_potentials": {"cell_angstrom": [10.5, 10.5, 30.0], "elements": "Si Si O O O Si O Si Si O O Si O O Si O O O O O O Si O O Si Si Si Si O O O Si O O O O Si O Si O O O O O Si O O O Si O O Si O Si O O Si O O O Si O Si O O O O O Si O Si O Hf O Hf O O O O O O O O O Hf Hf Hf Hf O O O O O O O Hf Hf Hf O O O O O Hf Hf O O O O Hf O Hf O O O Hf O Hf Hf O Hf O O Hf O O O O Hf Hf Hf O Hf O O O O O Hf O Hf O O O O O O O Zr O O O Zr O O P O P P O O O O O P Zr Zr O O O", "tags": "11010011101110000100101101000010011000100000001101111100010111110011101111111111112121212122211211222122222122221212212212121221212111212111122211111111111111111111111111", "positions_angstrom": [[9.97, 4.754, 12.52], [5.78, 7.565, 9.712], [6.332, 1.3, 5.377], [4.129, 4.163, 12.771], [5.314, 8.679, 8.585], [4.929, 1.329, 6.231], [4.91, 2.025, 11.529], [7.697, 3.878, 10.7], [2.496, 0.81, 14.0], [9.841, 3.925, 7.104], [6.169, 4.254, 11.113], [8.772, 1.257, 11.826], [10.25, 1.255, 11.149], [1.359, 10.039, 5.624], [8.41, 9.022, 7.571], [3.289, 8.158, 5.804], [5.456, 6.79, 6.6], [8.608, 4.798, 11.648], [3.045, 9.826, 7.817], [9.927, 9.384, 7.142], [4.502, 6.695, 10.241], [8.284, 3.799, 7.566], [2.306, 1.906, 10.833], [2.306, 2.435, 13.85], [10.483, 0.13, 6.269], [10.425, 7.851, 12.424], [7.74, 1.018, 6.152], [6.879, 6.454, 7.295], [4.402, 2.863, 6.311], [0.426, 1.409, 7.139], [0.789, 0.612, 16.337], [3.821, 6.833, 6.583], [3.861, 0.31, 5.541], [6.451, 3.096, 13.534], [9.611, 4.8, 14.101], [8.003, 7.577, 6.966], [0.567, 2.962, 7.53], [3.082, 6.84, 8.061], [0.778, 2.457, 10.695], [7.867, 2.301, 7.138], [8.279, 9.181, 9.163], [9.19, 0.723, 5.398], [6.716, 6.516, 8.914], [3.444, 5.372, 5.957], [4.472, 10.071, 8.59], [1.948, 3.514, 6.956], [4.866, 8.853, 14.791], [4.11, 0.016, 10.114], [2.856, 9.693, 6.186], [7.913, 2.57, 15.865], [7.851, 2.316, 11.051], [3.464, 5.814, 9.259], [6.622, 8.235, 10.914], [7.403, 2.022, 14.327], [8.104, 3.951, 9.158], [0.556, 2.949, 9.148], [3.469, 4.04, 6.906], [2.345, 5.491, 10.346], [7.447, 10.14, 6.933], [8.041, 10.342, 11.603], [5.447, 3.353, 12.258], [3.379, 0.342, 12.704], [2.942, 3.902, 13.864], [1.467, 8.181, 12.026], [3.98, 4.497, 8.411], [5.157, 0.792, 7.764], [0.403, 3.626, 11.786], [8.714, 1.683, 13.413], [3.638, 1.058, 11.272], [7.414, 4.981, 6.87], [8.069, 8.983, 10.75], [9.304, 8.14, 11.313], [7.499, 6.707, 20.342], [0.898, 2.119, 18.663], [8.198, 0.759, 20.445], [1.492, 9.296, 17.869], [6.112, 10.497, 19.955], [0.784, 4.416, 19.919], [3.713, 4.871, 19.855], [9.813, 4.404, 17.214], [6.078, 5.288, 20.813], [9.825, 10.224, 20.247], [2.408, 9.432, 24.614], [3.722, 7.826, 18.886], [2.406, 2.748, 23.089], [2.372, 3.351, 19.349], [5.905, 7.997, 23.094], [5.248, 10.478, 15.904], [4.156, 6.594, 22.608], [9.053, 2.502, 20.725], [9.407, 9.429, 24.619], [7.656, 9.116, 22.802], [2.405, 1.372, 24.561], [9.35, 7.658, 21.008], [3.637, 7.137, 13.591], [4.158, 0.083, 24.186], [4.315, 1.08, 20.555], [9.637, 5.761, 15.874], [2.406, 6.623, 24.564], [0.656, 9.116, 22.799], [0.659, 6.595, 22.607], [4.271, 10.087, 17.66], [0.656, 3.866, 22.796], [5.906, 2.749, 23.089], [7.657, 0.082, 24.187], [2.404, 4.181, 24.615], [7.654, 6.596, 22.608], [2.656, 2.479, 21.039], [4.155, 1.345, 22.605], [7.657, 5.332, 24.188], [0.659, 1.344, 22.603], [9.406, 2.748, 23.088], [0.859, 7.246, 19.041], [5.908, 4.177, 24.618], [4.001, 6.896, 16.14], [4.156, 5.332, 24.19], [7.658, 1.344, 22.604], [5.555, 8.842, 18.775], [0.657, 5.332, 24.186], [9.407, 6.619, 24.562], [1.126, 9.237, 19.909], [4.157, 3.866, 22.801], [2.286, 7.821, 21.028], [9.406, 7.998, 23.093], [7.264, 3.517, 18.185], [4.159, 9.119, 22.797], [9.406, 1.368, 24.557], [2.636, 0.055, 19.828], [2.407, 7.999, 23.092], [2.27, 0.743, 17.508], [0.657, 0.083, 24.185], [5.954, 6.784, 18.907], [4.319, 6.654, 20.47], [0.532, 7.07, 16.251], [5.906, 9.426, 24.623], [1.164, 10.435, 13.962], [9.407, 4.179, 24.616], [5.861, 2.53, 20.92], [5.564, 3.913, 19.429], [5.846, 8.036, 20.966], [0.203, 6.233, 20.566], [5.907, 1.366, 24.556], [7.657, 3.866, 22.799], [5.904, 6.618, 24.564], [8.485, 1.491, 18.227], [4.214, 2.316, 19.045], [2.44, 8.509, 15.457], [10.006, 8.232, 13.922], [9.729, 3.405, 18.961], [9.084, 9.257, 16.614], [0.172, 6.205, 12.198], [2.798, 2.832, 17.12], [2.361, 6.402, 12.14], [8.943, 5.338, 19.872], [6.159, 1.421, 17.197], [3.768, 7.814, 14.941], [6.533, 0.72, 14.595], [3.492, 4.175, 16.806], [7.423, 2.218, 17.332], [8.111, 6.95, 16.574], [1.888, 5.05, 13.564], [3.383, 0.688, 15.415], [4.851, 4.31, 17.435], [2.468, 5.177, 17.412], [8.01, 8.362, 17.19], [2.288, 7.336, 17.401], [0.422, 9.31, 15.49], [3.675, 4.246, 15.283], [6.584, 9.001, 16.912], [7.936, 8.328, 18.745]]}, "structure_after_r2SCAN": {"cell_angstrom": [10.5, 10.5, 30.0], "elements": "Si Si O O O Si O Si Si O O Si O O Si O O O O O O Si O O Si Si Si Si O O O Si O O O O Si O Si O O O O O Si O O O Si O O Si O Si O O Si O O O Si O Si O O O O O Si O Si O Hf O Hf O O O O O O O O O Hf Hf Hf Hf O O O O O O O Hf Hf Hf O O O O O Hf Hf O O O O Hf O Hf O O O Hf O Hf Hf O Hf O O Hf O O O O Hf Hf Hf O Hf O O O O O Hf O Hf O O O O O O O Zr O O O Zr O O P O P P O O O O O P Zr Zr O O O", "tags": "11010011101110000100101101000010011000100000001101111100010111110011101111111111112121212122211211222122222122221212212212121221212111212111122211111111111111111111111111", "positions_angstrom": [[10.003, 4.561, 12.499], [5.759, 7.552, 9.705], [6.332, 1.3, 5.377], [4.066, 4.003, 12.626], [5.314, 8.679, 8.585], [4.929, 1.329, 6.231], [4.971, 1.923, 11.434], [7.699, 3.742, 10.672], [2.543, 0.64, 13.928], [9.841, 3.925, 7.104], [6.186, 4.167, 11.072], [8.814, 1.151, 11.718], [10.29, 1.174, 11.048], [1.359, 10.039, 5.624], [8.41, 9.022, 7.571], [3.289, 8.158, 5.804], [5.456, 6.79, 6.6], [8.636, 4.584, 11.657], [3.045, 9.826, 7.817], [9.927, 9.384, 7.142], [4.491, 6.662, 10.222], [8.284, 3.799, 7.566], [2.354, 1.828, 10.772], [2.299, 2.26, 13.806], [10.483, 0.13, 6.269], [10.417, 7.69, 12.312], [7.74, 1.018, 6.152], [6.879, 6.454, 7.295], [4.402, 2.863, 6.311], [0.426, 1.409, 7.139], [0.92, 0.329, 16.161], [3.821, 6.833, 6.583], [3.861, 0.31, 5.541], [6.444, 2.992, 13.459], [9.662, 4.485, 14.065], [8.003, 7.577, 6.966], [0.567, 2.962, 7.53], [3.082, 6.84, 8.061], [0.83, 2.374, 10.646], [7.867, 2.301, 7.138], [8.279, 9.181, 9.163], [9.19, 0.723, 5.398], [6.716, 6.516, 8.914], [3.444, 5.372, 5.957], [4.472, 10.071, 8.59], [1.948, 3.514, 6.956], [5.008, 8.666, 14.49], [4.116, -0.077, 10.109], [2.856, 9.693, 6.186], [7.979, 2.337, 15.706], [7.847, 2.153, 10.908], [3.457, 5.802, 9.246], [6.611, 8.196, 10.913], [7.419, 1.884, 14.174], [8.104, 3.951, 9.158], [0.556, 2.949, 9.148], [3.469, 4.04, 6.906], [2.319, 5.411, 10.288], [7.447, 10.14, 6.933], [8.154, 10.197, 11.62], [5.444, 3.257, 12.185], [3.465, 0.242, 12.644], [2.956, 3.72, 13.797], [1.464, 7.988, 11.91], [3.98, 4.497, 8.411], [5.157, 0.792, 7.764], [0.511, 3.517, 11.766], [8.752, 1.639, 13.276], [3.676, 0.984, 11.234], [7.414, 4.981, 6.87], [8.085, 8.87, 10.729], [9.291, 7.923, 11.19], [7.656, 6.184, 20.079], [1.059, 1.613, 18.525], [8.266, 0.255, 20.225], [1.607, 8.961, 17.639], [6.23, 9.957, 19.716], [0.933, 3.951, 19.762], [3.867, 4.339, 19.647], [10.065, 4.003, 17.092], [6.247, 4.748, 20.505], [9.889, 9.738, 20.002], [2.541, 8.823, 24.367], [3.851, 7.392, 18.691], [2.539, 2.139, 22.842], [2.488, 2.87, 19.195], [6.038, 7.388, 22.847], [5.366, 10.198, 15.721], [4.289, 5.984, 22.361], [9.174, 1.975, 20.515], [9.54, 8.819, 24.372], [7.789, 8.506, 22.554], [2.538, 0.762, 24.314], [9.509, 7.144, 20.753], [3.807, 6.907, 13.348], [4.291, -0.527, 23.939], [4.406, 0.506, 20.308], [9.841, 5.402, 15.808], [2.54, 6.013, 24.317], [0.789, 8.506, 22.551], [0.792, 5.985, 22.36], [4.393, 9.64, 17.423], [0.789, 3.256, 22.549], [6.039, 2.139, 22.842], [7.79, -0.528, 23.94], [2.537, 3.571, 24.368], [7.788, 5.986, 22.361], [2.811, 1.914, 20.816], [4.288, 0.735, 22.358], [7.79, 4.722, 23.94], [0.792, 0.734, 22.356], [9.54, 2.138, 22.841], [0.962, 6.854, 18.714], [6.041, 3.567, 24.371], [4.225, 6.704, 15.884], [4.289, 4.723, 23.942], [7.791, 0.734, 22.357], [5.694, 8.348, 18.504], [0.79, 4.722, 23.939], [9.54, 6.009, 24.314], [1.181, 8.759, 19.672], [4.29, 3.257, 22.553], [2.322, 7.163, 20.761], [9.54, 7.388, 22.846], [7.443, 3.118, 18.061], [4.293, 8.509, 22.55], [9.54, 0.758, 24.31], [2.768, -0.553, 19.73], [2.541, 7.389, 22.844], [2.398, 0.398, 17.328], [0.79, -0.527, 23.938], [6.083, 6.312, 18.645], [4.462, 6.143, 20.203], [0.71, 6.772, 15.988], [6.039, 8.817, 24.376], [1.245, 10.224, 13.81], [9.54, 3.569, 24.369], [5.999, 1.938, 20.656], [5.677, 3.342, 19.224], [5.994, 7.47, 20.746], [0.439, 5.806, 20.295], [6.041, 0.757, 24.309], [7.79, 3.257, 22.552], [6.037, 6.008, 24.316], [8.675, 1.105, 17.951], [4.244, 1.728, 18.769], [2.59, 8.255, 15.186], [9.993, 8.137, 13.78], [9.846, 2.968, 18.809], [9.235, 8.933, 16.483], [0.159, 6.037, 12.227], [2.817, 2.593, 16.96], [2.346, 6.218, 12.109], [9.119, 4.856, 19.619], [6.314, 1.058, 17.06], [3.94, 7.606, 14.688], [6.561, 0.567, 14.397], [3.635, 3.858, 16.652], [7.58, 1.86, 17.15], [8.299, 6.601, 16.382], [1.919, 4.913, 13.63], [3.491, 0.465, 15.304], [5.008, 3.843, 17.267], [2.713, 4.968, 17.194], [8.152, 8.013, 16.982], [2.471, 7.058, 17.128], [0.537, 9.039, 15.319], [3.86, 3.935, 15.133], [6.735, 8.63, 16.646], [8.025, 7.926, 18.53]]}, "run_times": ["melt and quench of 2 cells with the learned potential PET-MAD, 64 runs (170 atoms): 2,089 to 5,265 s each on 4 vCPUs (AMD EPYC, Intel Xeon).", "r²SCAN relaxation, 128 runs (170 atoms): 126 to 1,198 s each on 16 vCPUs (AMD EPYC, Intel Xeon).", "HSE06 single point, 4 runs (170 atoms): 763 to 935 s each on 16 vCPUs (Intel Xeon)."]}